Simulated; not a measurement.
{"formula": "CsNaPtH6", "space_group": "P312", "property": "effective masses", "method": {"name": "r²SCAN without spin–orbit coupling or phonons, as the bare bands' conductivity masses, averaged over each edge's carriers at 300 K", "program": "The DFT code and BoltzTraP2 26.3.1", "known_error": "In our tests against HSE06 with spin–orbit coupling, r²SCAN's mean masses were 8% off for the electrons of 12 semiconductors and 13% off for the holes of nine, which were mostly too light."}, "notes": ["A carrier's mass is the harmonic mean over directions.", "The distance to the next band is the least at one k-point, among the states within 0.1 eV of the edge.", "Spin–orbit coupling on its heavy atoms can change the masses markedly.", "Coordinates of k are in the reciprocal axes of the conventional cell.", "The remaining notes are on the crystal's structure and ground state.", "The gap in r²SCAN is typically 20 to 30% too narrow, by our tests.", "With spin–orbit coupling a gap in r²SCAN is usually too narrow, so it needn't be nearer the real one than the gap without."], "structure": {"cell": {"a": 5.411, "c": 6.033}, "sites": [["Cs", "1a", 0, 0, 0], ["Na", "1d", "1/3", "2/3", 0.5], ["Pt", "1f", "2/3", "1/3", 0.5], ["H", "6l", 0.4231, 0.0908, 0.6605]], "relaxed_in": "r²SCAN", "starting_structure": "a calculated one from the Alexandria database"}, "values": {"electron_mass_mₑ": 1.4, "electron_masses_by_direction_mₑ": {"in the ab plane": 1.8, "along c": 0.93}, "electron_density_of_states_mass_mₑ": 3.2, "effective_density_of_conduction_states_at_300_K_per_cm3": 1.4e+20, "conduction_bottom_at": "L", "distance_to_the_next_conduction_band_eV": 1.05, "hole_mass_mₑ": 2.0, "hole_masses_by_direction_mₑ": {"in the ab plane": 1.6, "along c": 3.5}, "hole_density_of_states_mass_mₑ": 2.8, "effective_density_of_valence_states_at_300_K_per_cm3": 1.2e+20, "valence_top_at": "near k = (0, 0, 0.29)", "distance_to_the_next_valence_band_eV": 0.0}, "ground_state": {"method": "r²SCAN", "program": "dft", "energy_above_hull_meV_per_atom": 61, "magnetic_order": "none"}, "run_times": {"this_property": ["r²SCAN single point with band energies, 2 runs (9 atoms, 81 k-points): 7 s (bands at 1 k-point) and 10 s (bands at 55 k-points) on 4 vCPUs (Intel Xeon).", "r²SCAN single point with band energies, 4 runs (9 atoms, 81 k-points): from 6 s (bands at 252 k-points) to 15 s (bands at 320 k-points) on 16 vCPUs (Intel Xeon), summing to 39 s.", "BoltzTraP2, band interpolation and Boltzmann transport (9 atoms, 4 bands, 548 irreducible k-points): 8 s on 4 vCPUs (AMD EPYC).", "Together these used 12 vCPU-minutes."]}}